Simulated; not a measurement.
{"formula": "KNiBr3", "space_group": "P6_3/mmc", "property": "refractive index and optical absorption", "method": {"name": "r²SCAN+U+rVV10 by independent particles, moved to HSE06's gap, without excitons, local fields, phonons or spin–orbit coupling", "program": "dft", "known_error": "We have no test on magnets, and in our tests on 54 other crystals with direct gaps over 1.2 eV, it missed the refractive index measured below the gap by 3% on average."}, "notes": ["In a magnet one shift for all transitions is crude, and those within an ion's own shell, which colour many such crystals, are missing.", "The onsets share the error of HSE06's gap. In our tests on 44 magnetic insulators of 3d metals, HSE06 missed the measured gap, mostly an edge of absorption, by 0.7 eV on average, and was usually too wide.", "The remaining notes are on the crystal's structure and ground state.", "In our tests on five chlorides and bromides, the gap in r²SCAN with a U was up to 1.5 eV too narrow.", "r²SCAN+U+rVV10 can choose the wrong magnetic order, or give one to a crystal that really has none."], "caution": "Some of these results are doubtful; see the notes after them.", "structure": {"cell": {"a": 7.192, "c": 6.164}, "sites": [["K", "2c", "1/3", "2/3", 0.25], ["Ni", "2a", 0, 0, 0], ["Br", "6h", 0.8367, 0.6734, 0.25]], "relaxed_in": "r²SCAN+U+rVV10 (U = 2.4 eV on Ni)", "starting_structure": "a calculated one from the Alexandria database"}, "values": {"refractive_index_at_long_wavelengths": 1.88, "electronic_permittivity": 3.54, "refractive_index_at_589_nm": 1.94, "refractive_index_at_589_nm_by_polarisation": {"across c": 1.93, "along c": 1.95}, "birefringence_at_long_wavelengths": 0.023, "birefringence_at_589_nm": 0.025, "abbe_number": 21, "onset_of_direct_absorption_at_1_per_μm_eV": 3.69, "onset_above_band_gap_eV": 0.13, "onset_of_direct_absorption_at_10_per_μm_eV": 3.87, "direct_absorption_at_589_nm_per_μm": 0, "efficiency_of_an_ideal_solar_cell_0.5_μm_thick_by_direct_absorption_percent": 0.6}, "ground_state": {"method": "r²SCAN+U+rVV10", "program": "dft", "energy_above_hull_meV_per_atom": 19, "magnetic_order": "antiferromagnetic"}, "notes_on_the_results": {"notes": ["Every transition is moved up by 0.92 eV, which makes the least direct gap 3.59 eV, as in HSE06. The band gap in HSE06 is 3.56 eV, and without phonons nothing is absorbed between the two.", "The transition across r²SCAN+U+rVV10's least direct gap is forbidden or nearly so: its Kane energy 2|p|²/m is under 0.01 eV. The first transition at that point whose mean Kane energy is 1 eV or more lies 2.38 eV higher.", "Some polarisation reaches 1 per μm at 3.67 eV, and at 3.75 eV all of them do, a spread of 0.08 eV. By axis, it is first reached at 3.68 eV across c and 3.75 eV along c.", "Up to 11 eV, the mean ε₂, smoothed by 0.1 eV, has peaks of 2.3 at 4.2 eV, 0.83 at 5.4 eV, 2.7 at 6.1 eV and 5.7 at 9.5 eV.", "The order of its spins splits polarisations that the given structure makes alike, so the spread of the onsets is unsure, and the birefringence may owe something to that order.", "The remaining notes are on the crystal's structure and ground state.", "Another structure of this formula, one built by analogy with a form of KMnBr₃, in space group Pnma, lies 15 meV per atom below the crystal."]}, "run_times": {"this_property": ["HSE06 single point with band energies (20 atoms, 18 k-points, bands at 8 k-points, spin-polarised): 93 s on 16 vCPUs (Intel Xeon).", "r²SCAN+U+rVV10 single point with independent-particle optics (20 atoms, 108 k-points, 215 bands, k·p interpolation between the k-points, spin-polarised): 4.0 min on 16 vCPUs (Intel Xeon).", "r²SCAN+U+rVV10 single point with independent-particle optics (20 atoms, 108 k-points, 1 k-point for the optics, 63 empty bands, spin-polarised): 62 s on 16 vCPUs (Intel Xeon).", "Together these used 1.8 vCPU-hours."]}}